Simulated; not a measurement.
{"material": "amorphous Ca₀.₇Al₀.₃O₀.₈₄N₀.₂₁ on GaN", "family": "amorphous insulators on GaN and silicon carbide", "design": {"channel": "GaN", "host": "Ca", "guest": "Al", "share": 0.3, "nitrogen": 0.2}, "what": "one periodic stack of amorphous Ca₀.₇Al₀.₃O₀.₈₄N₀.₂₁ and GaN(0001), with two interfaces", "formula": "Al18Ca42Ga120H18N134O57", "method": "Quenched from the melt with the learned potential PET-MAD, and partly relaxed in r²SCAN with the channel's inner planes held. The barriers use this stack's line-up, HSE06 edges for the channel, and dielectric-dependent PBE0 edges for the vibrating glass. The channel is two mirrored halves, whose backs are capped with hydrogen and face each other across a gap.", "check_against_measurements": {"summary": "Barriers for holes were compared with 18 photoemission values from three groups, mostly of simple oxides on GaN. A change of insulator within one group's values was 0.63 eV off, against 1.03 eV for predicting no change, but among the metal oxides alone it was hardly better than predicting no change. Barriers for electrons failed the same check (1.6 eV off, no better than no change), and oxynitrides, the interface's own dipole and the other properties are unchecked.", "properties": {"barrier for holes": {"bar": "missed, with an error in a change of 0.63 eV, where 0.5 was allowed and predicting no change gives 1.03", "least_change_taken_as_resolved": "0.65 eV"}}, "failed": {"barrier for electrons": "an error in a change of 1.63 eV, against a bar of 0.50 and 1.60 for predicting no change"}}, "known_limit": "Against 12 measured cases on GaN and SiC, ten of this method's conduction edges were within about 0.8 eV, as often high as low. MgO's was about 3 eV too low, and that of an oxide of Al and Ti 1.5 eV too high. So a change in the barrier for electrons between insulators was no better than predicting none.", "caveats": ["By our own rule, a cell is partly crystallised if its cations' strongest Bragg peak is over half a perfect crystal's. Glassy ones have 0.15 to 0.4 of it, and some lie between.", "The hybrid's gaps of these glasses can miss those of real films by about 2 eV either way. Silica's is 9.9 eV against a measured 8.9 (Afanas'ev and Stesmans, 2000), and MgO's barriers on GaN are 2.3 eV for holes and 0.1 for electrons, against a measured 1.2 and 2.8 (Supardan and colleagues, 2019)."], "quench_ps": 13.8, "partly_crystallised": false, "strongest_bragg_peak_of_the_cations": 0.167, "barriers_ev": {"electrons": 0.787, "holes": -0.103}, "r2scan_gap_at_one_k_point_ev": 0.093, "largest_force_left_ev_angstrom": 0.662, "structure_from_learned_potential": {"lattice_angstrom": [[9.567, 5.524, 0.0], [-9.567, 5.524, 0.0], [0.0, 0.0, 50.449]], "sites_fractional": [["Ga", 0.0044, 0.5095, 0.558], ["Ga", 0.1751, 0.849, 0.5565], ["Ga", 0.9998, 0.9983, 0.5561], ["Ga", 0.166, 0.3359, 0.5541], ["Ga", 0.3338, 0.6667, 0.5468], ["Ga", 0.3381, 0.1729, 0.555], ["Ga", 0.5041, 0.5015, 0.5567], ["Ga", 0.6673, 0.8361, 0.5483], ["Ga", 0.5048, 0.9947, 0.56], ["Ga", 0.6611, 0.3239, 0.5566], ["Ga", 0.8389, 0.6747, 0.5589], ["Ga", 0.8303, 0.1671, 0.558], ["N", 0.1701, 0.6754, 0.5432], ["N", 0.3455, 0.008, 0.5437], ["N", 0.1651, 0.1668, 0.5428], ["N", 0.3363, 0.5004, 0.5427], ["N", 0.5003, 0.8335, 0.541], ["N", 0.5032, 0.3386, 0.5427], ["N", 0.6712, 0.67, 0.5434], ["N", 0.8354, 0.0035, 0.5437], ["N", 0.6657, 0.1604, 0.5436], ["N", 0.8325, 0.5023, 0.546], ["N", 0.0022, 0.8345, 0.5436], ["N", 0.997, 0.3366, 0.5445], ["Ga", 0.1638, 0.6676, 0.5038], ["Ga", 0.3358, 0.0013, 0.5052], ["Ga", 0.1668, 0.166, 0.5044], ["Ga", 0.334, 0.4975, 0.5033], ["Ga", 0.5005, 0.8362, 0.5023], ["Ga", 0.5006, 0.3333, 0.5045], ["Ga", 0.6677, 0.6648, 0.5041], ["Ga", 0.8364, 0.0035, 0.504], ["Ga", 0.6662, 0.1656, 0.5053], ["Ga", 0.8325, 0.5, 0.506], ["Ga", 0.9999, 0.833, 0.5049], ["Ga", 0.9985, 0.3337, 0.5052], ["N", 0.0, 0.5, 0.492], ["N", 0.1667, 0.8333, 0.492], ["N", 0.0, 0.0, 0.492], ["N", 0.1667, 0.3333, 0.492], ["N", 0.3333, 0.6667, 0.492], ["N", 0.3333, 0.1667, 0.492], ["N", 0.5, 0.5, 0.492], ["N", 0.6667, 0.8333, 0.492], ["N", 0.5, 0.0, 0.492], ["N", 0.6667, 0.3333, 0.492], ["N", 0.8333, 0.6667, 0.492], ["N", 0.8333, 0.1667, 0.492], ["Ga", 0.0, 0.5, 0.4532], ["Ga", 0.1667, 0.8333, 0.4532], ["Ga", 0.0, 0.0, 0.4532], ["Ga", 0.1667, 0.3333, 0.4532], ["Ga", 0.3333, 0.6667, 0.4532], ["Ga", 0.3333, 0.1667, 0.4532], ["Ga", 0.5, 0.5, 0.4532], ["Ga", 0.6667, 0.8333, 0.4532], ["Ga", 0.5, 0.0, 0.4532], ["Ga", 0.6667, 0.3333, 0.4532], ["Ga", 0.8333, 0.6667, 0.4532], ["Ga", 0.8333, 0.1667, 0.4532], ["N", 0.1667, 0.6667, 0.4405], ["N", 0.3333, 1.0, 0.4405], ["N", 0.1667, 0.1667, 0.4405], ["N", 0.3333, 0.5, 0.4405], ["N", 0.5, 0.8333, 0.4405], ["N", 0.5, 0.3333, 0.4405], ["N", 0.6667, 0.6667, 0.4405], ["N", 0.8333, 1.0, 0.4405], ["N", 0.6667, 0.1667, 0.4405], ["N", 0.8333, 0.5, 0.4405], ["N", 0.0, 0.8333, 0.4405], ["N", 1.0, 0.3333, 0.4405], ["Ga", 0.1667, 0.6667, 0.4017], ["Ga", 0.3333, 1.0, 0.4017], ["Ga", 0.1667, 0.1667, 0.4017], ["Ga", 0.3333, 0.5, 0.4017], ["Ga", 0.5, 0.8333, 0.4017], ["Ga", 0.5, 0.3333, 0.4017], ["Ga", 0.6667, 0.6667, 0.4017], ["Ga", 0.8333, 1.0, 0.4017], ["Ga", 0.6667, 0.1667, 0.4017], ["Ga", 0.8333, 0.5, 0.4017], ["Ga", 0.0, 0.8333, 0.4017], ["Ga", 1.0, 0.3333, 0.4017], ["N", 0.0, 0.5, 0.389], ["N", 0.1667, 0.8333, 0.389], ["N", 0.0, 0.0, 0.389], ["N", 0.1667, 0.3333, 0.389], ["N", 0.3333, 0.6667, 0.389], ["N", 0.3333, 0.1667, 0.389], ["N", 0.5, 0.5, 0.389], ["N", 0.6667, 0.8333, 0.389], ["N", 0.5, 0.0, 0.389], ["N", 0.6667, 0.3333, 0.389], ["N", 0.8333, 0.6667, 0.389], ["N", 0.8333, 0.1667, 0.389], ["Ga", 0.0, 0.5, 0.3502], ["Ga", 0.1667, 0.8333, 0.3502], ["Ga", 0.0, 0.0, 0.3502], ["Ga", 0.1667, 0.3333, 0.3502], ["Ga", 0.3333, 0.6667, 0.3502], ["Ga", 0.3333, 0.1667, 0.3502], ["Ga", 0.5, 0.5, 0.3502], ["Ga", 0.6667, 0.8333, 0.3502], ["Ga", 0.5, 0.0, 0.3502], ["Ga", 0.6667, 0.3333, 0.3502], ["Ga", 0.8333, 0.6667, 0.3502], ["Ga", 0.8333, 0.1667, 0.3502], ["N", 0.1667, 0.6667, 0.3375], ["N", 0.3333, 1.0, 0.3375], ["N", 0.1667, 0.1667, 0.3375], ["N", 0.3333, 0.5, 0.3375], ["N", 0.5, 0.8333, 0.3375], ["N", 0.5, 0.3333, 0.3375], ["N", 0.6667, 0.6667, 0.3375], ["N", 0.8333, 1.0, 0.3375], ["N", 0.6667, 0.1667, 0.3375], ["N", 0.8333, 0.5, 0.3375], ["N", 0.0, 0.8333, 0.3375], ["N", 1.0, 0.3333, 0.3375], ["H", 0.3333, 1.0, 0.3173], ["H", 0.1667, 0.1667, 0.3173], ["H", 0.3333, 0.5, 0.3173], ["H", 0.5, 0.8333, 0.3173], ["H", 0.6667, 0.6667, 0.3173], ["H", 0.6667, 0.1667, 0.3173], ["H", 0.8333, 0.5, 0.3173], ["H", 0.0, 0.8333, 0.3173], ["H", 1.0, 0.3333, 0.3173], ["Ga", 0.0075, 0.4958, 0.0005], ["Ga", 0.1738, 0.8371, 0.0083], ["Ga", 0.9888, 0.9937, 0.9972], ["Ga", 0.1755, 0.3329, 0.0007], ["Ga", 0.339, 0.6657, 0.0068], ["Ga", 0.332, 0.167, 0.9989], ["Ga", 0.5065, 0.5147, 0.9999], ["Ga", 0.6534, 0.811, 0.9989], ["Ga", 0.5071, 0.0001, 0.9999], ["Ga", 0.6659, 0.3362, 0.997], ["Ga", 0.8406, 0.665, 0.0087], ["Ga", 0.8383, 0.1671, 0.9963], ["N", 0.1707, 0.6678, 0.0132], ["N", 0.3399, 0.0054, 0.0126], ["N", 0.1613, 0.1579, 0.0114], ["N", 0.3363, 0.4993, 0.0149], ["N", 0.5031, 0.833, 0.0139], ["N", 0.4985, 0.3383, 0.0105], ["N", 0.6761, 0.6654, 0.0153], ["N", 0.8212, 0.9889, 0.0105], ["N", 0.6712, 0.172, 0.011], ["N", 0.8388, 0.4962, 0.0119], ["N", 0.0052, 0.8357, 0.0132], ["N", 0.0069, 0.3314, 0.0132], ["Ga", 0.1659, 0.6646, 0.0535], ["Ga", 0.3374, 0.0041, 0.0525], ["Ga", 0.1657, 0.1653, 0.0509], ["Ga", 0.3331, 0.4977, 0.0532], ["Ga", 0.5026, 0.8354, 0.0527], ["Ga", 0.5004, 0.3343, 0.0506], ["Ga", 0.6656, 0.667, 0.0535], ["Ga", 0.8314, 0.9994, 0.0501], ["Ga", 0.6691, 0.1683, 0.0503], ["Ga", 0.8331, 0.4961, 0.0523], ["Ga", 0.0004, 0.8362, 0.0535], ["Ga", 0.0002, 0.3312, 0.0514], ["N", 0.0, 0.5, 0.0642], ["N", 0.1667, 0.8333, 0.0642], ["N", 0.0, 0.0, 0.0642], ["N", 0.1667, 0.3333, 0.0642], ["N", 0.3333, 0.6667, 0.0642], ["N", 0.3333, 0.1667, 0.0642], ["N", 0.5, 0.5, 0.0642], ["N", 0.6667, 0.8333, 0.0642], ["N", 0.5, 0.0, 0.0642], ["N", 0.6667, 0.3333, 0.0642], ["N", 0.8333, 0.6667, 0.0642], ["N", 0.8333, 0.1667, 0.0642], ["Ga", 0.0, 0.5, 0.103], ["Ga", 0.1667, 0.8333, 0.103], ["Ga", 0.0, 0.0, 0.103], ["Ga", 0.1667, 0.3333, 0.103], ["Ga", 0.3333, 0.6667, 0.103], ["Ga", 0.3333, 0.1667, 0.103], ["Ga", 0.5, 0.5, 0.103], ["Ga", 0.6667, 0.8333, 0.103], ["Ga", 0.5, 0.0, 0.103], ["Ga", 0.6667, 0.3333, 0.103], ["Ga", 0.8333, 0.6667, 0.103], ["Ga", 0.8333, 0.1667, 0.103], ["N", 0.1667, 0.6667, 0.1157], ["N", 0.3333, 1.0, 0.1157], ["N", 0.1667, 0.1667, 0.1157], ["N", 0.3333, 0.5, 0.1157], ["N", 0.5, 0.8333, 0.1157], ["N", 0.5, 0.3333, 0.1157], ["N", 0.6667, 0.6667, 0.1157], ["N", 0.8333, 1.0, 0.1157], ["N", 0.6667, 0.1667, 0.1157], ["N", 0.8333, 0.5, 0.1157], ["N", 0.0, 0.8333, 0.1157], ["N", 1.0, 0.3333, 0.1157], ["Ga", 0.1667, 0.6667, 0.1544], ["Ga", 0.3333, 1.0, 0.1544], ["Ga", 0.1667, 0.1667, 0.1544], ["Ga", 0.3333, 0.5, 0.1544], ["Ga", 0.5, 0.8333, 0.1544], ["Ga", 0.5, 0.3333, 0.1544], ["Ga", 0.6667, 0.6667, 0.1544], ["Ga", 0.8333, 1.0, 0.1544], ["Ga", 0.6667, 0.1667, 0.1544], ["Ga", 0.8333, 0.5, 0.1544], ["Ga", 0.0, 0.8333, 0.1544], ["Ga", 1.0, 0.3333, 0.1544], ["N", 0.0, 0.5, 0.1671], ["N", 0.1667, 0.8333, 0.1671], ["N", 0.0, 0.0, 0.1671], ["N", 0.1667, 0.3333, 0.1671], ["N", 0.3333, 0.6667, 0.1671], ["N", 0.3333, 0.1667, 0.1671], ["N", 0.5, 0.5, 0.1671], ["N", 0.6667, 0.8333, 0.1671], ["N", 0.5, 0.0, 0.1671], ["N", 0.6667, 0.3333, 0.1671], ["N", 0.8333, 0.6667, 0.1671], ["N", 0.8333, 0.1667, 0.1671], ["Ga", 0.0, 0.5, 0.2059], ["Ga", 0.1667, 0.8333, 0.2059], ["Ga", 0.0, 0.0, 0.2059], ["Ga", 0.1667, 0.3333, 0.2059], ["Ga", 0.3333, 0.6667, 0.2059], ["Ga", 0.3333, 0.1667, 0.2059], ["Ga", 0.5, 0.5, 0.2059], ["Ga", 0.6667, 0.8333, 0.2059], ["Ga", 0.5, 0.0, 0.2059], ["Ga", 0.6667, 0.3333, 0.2059], ["Ga", 0.8333, 0.6667, 0.2059], ["Ga", 0.8333, 0.1667, 0.2059], ["N", 0.1667, 0.6667, 0.2186], ["N", 0.3333, 1.0, 0.2186], ["N", 0.1667, 0.1667, 0.2186], ["N", 0.3333, 0.5, 0.2186], ["N", 0.5, 0.8333, 0.2186], ["N", 0.5, 0.3333, 0.2186], ["N", 0.6667, 0.6667, 0.2186], ["N", 0.8333, 1.0, 0.2186], ["N", 0.6667, 0.1667, 0.2186], ["N", 0.8333, 0.5, 0.2186], ["N", 0.0, 0.8333, 0.2186], ["N", 1.0, 0.3333, 0.2186], ["H", 0.3333, 1.0, 0.2388], ["H", 0.1667, 0.1667, 0.2388], ["H", 0.3333, 0.5, 0.2388], ["H", 0.5, 0.8333, 0.2388], ["H", 0.6667, 0.6667, 0.2388], ["H", 0.6667, 0.1667, 0.2388], ["H", 0.8333, 0.5, 0.2388], ["H", 0.0, 0.8333, 0.2388], ["H", 1.0, 0.3333, 0.2388], ["Ca", 0.1514, 0.407, 0.8818], ["Ca", 0.378, 0.3986, 0.6238], ["Ca", 0.708, 0.4817, 0.6111], ["Ca", 0.5677, 0.2999, 0.7791], ["Al", 0.2342, 0.1543, 0.6654], ["Al", 0.9964, 0.3321, 0.8123], ["O", 0.56, 0.5843, 0.6472], ["N", 0.5111, 0.9385, 0.5956], ["O", 0.7381, 0.4465, 0.747], ["Al", 0.384, 0.5327, 0.9484], ["Ca", 0.3431, 0.6186, 0.7224], ["O", 0.7233, 0.6999, 0.6952], ["O", 0.7116, 0.4163, 0.8478], ["O", 0.1703, 0.6568, 0.6993], ["O", 0.3188, 0.1491, 0.9609], ["O", 0.7318, 0.9342, 0.6344], ["O", 0.0065, 0.7609, 0.7301], ["Ca", 0.4468, 0.1154, 0.6144], ["O", 0.6641, 0.3649, 0.9607], ["Ca", 0.4824, 0.767, 0.8523], ["Al", 0.0558, 0.3511, 0.9533], ["Ca", 0.7021, 0.4287, 0.8901], ["Ca", 0.8365, 0.3626, 0.9358], ["Al", 0.7658, 0.2796, 0.6597], ["O", 0.0655, 0.1852, 0.8673], ["O", 0.9599, 0.9424, 0.9622], ["N", 0.637, 0.1023, 0.6484], ["Ca", 0.5822, 0.5198, 0.8444], ["Ca", 0.8562, 0.1679, 0.8579], ["O", 0.7659, 0.3286, 0.694], ["Ca", 0.3262, 0.8492, 0.6762], ["O", 0.6641, 0.7491, 0.8389], ["O", 0.1989, 0.3758, 0.7297], ["N", 0.5223, 0.8084, 0.6837], ["Al", 0.0036, 0.74, 0.8951], ["N", 0.5876, 0.0171, 0.8568], ["Ca", 0.5222, 0.8422, 0.9352], ["O", 0.3749, 0.4744, 0.8677], ["O", 0.1514, 0.2478, 0.6813], ["Ca", 0.0012, 0.5633, 0.6669], ["Al", 0.5647, 0.6628, 0.6784], ["O", 0.164, 0.2014, 0.6333], ["Ca", 0.6545, 0.0194, 0.7205], ["Ca", 0.289, 0.0062, 0.7939], ["Al", 0.6611, 0.9603, 0.665], ["O", 0.6289, 0.5977, 0.896], ["O", 0.8229, 0.1541, 0.5951], ["Al", 0.6735, 0.0412, 0.6149], ["O", 0.7131, 0.9708, 0.9051], ["O", 0.322, 0.1923, 0.591], ["N", 0.5372, 0.6489, 0.9696], ["O", 0.4306, 0.4114, 0.9284], ["O", 0.8565, 0.1626, 0.8148], ["O", 0.0483, 0.5421, 0.5932], ["O", 0.4915, 0.9708, 0.9648], ["Ca", 0.9572, 0.0925, 0.6507], ["Ca", 0.9498, 0.6294, 0.7675], ["O", 0.083, 0.7749, 0.8021], ["Ca", 0.5311, 0.6478, 0.796], ["O", 0.7664, 0.432, 0.6485], ["O", 0.8109, 0.0433, 0.6881], ["O", 0.0702, 0.722, 0.863], ["O", 0.1713, 0.3308, 0.5906], ["Al", 0.7343, 0.309, 0.7282], ["Al", 0.2876, 0.3312, 0.7047], ["O", 0.1671, 0.8168, 0.9132], ["N", 0.3631, 0.6131, 0.9178], ["O", 0.1664, 0.1518, 0.9179], ["Al", 0.613, 0.0496, 0.8924], ["Ca", 0.0445, 0.3918, 0.7576], ["N", 0.3491, 0.2053, 0.7015], ["Ca", 0.5085, 0.1407, 0.9403], ["O", 0.5237, 0.527, 0.5923], ["Al", 0.4477, 0.5284, 0.8997], ["O", 0.4549, 0.9649, 0.9096], ["Ca", 0.0348, 0.8682, 0.8375], ["N", 0.2837, 0.1154, 0.8635], ["Al", 0.1229, 0.0853, 0.8844], ["Al", 0.1589, 0.1691, 0.5997], ["Ca", 0.9448, 0.8707, 0.6999], ["Ca", 0.0418, 0.8467, 0.6207], ["Ca", 0.2988, 0.9129, 0.8775], ["O", 0.6277, 0.2839, 0.5918], ["Ca", 0.1307, 0.948, 0.9398], ["Ca", 0.9359, 0.5345, 0.8371], ["O", 0.4272, 0.7664, 0.811], ["O", 0.6798, 0.2247, 0.9042], ["Ca", 0.2092, 0.6599, 0.7973], ["O", 0.1606, 0.7449, 0.6444], ["N", 0.2267, 0.369, 0.9629], ["O", 0.0414, 0.3763, 0.9191], ["O", 0.3465, 0.1621, 0.7597], ["Ca", 0.1439, 0.6204, 0.9269], ["O", 0.0828, 0.9767, 0.6641], ["O", 0.836, 0.7002, 0.5956], ["Ca", 0.5624, 0.3702, 0.6751], ["O", 0.2002, 0.8786, 0.592], ["Ca", 0.9783, 0.2726, 0.6988], ["O", 0.049, 0.5034, 0.965], ["O", 0.1467, 0.3526, 0.7956], ["O", 0.012, 0.0103, 0.5929], ["O", 0.846, 0.2421, 0.7371], ["Ca", 0.6284, 0.5647, 0.7298], ["Ca", 0.9099, 0.0607, 0.9308], ["N", 0.886, 0.1994, 0.9608], ["O", 0.4403, 0.5029, 0.6974], ["Ca", 0.6257, 0.0028, 0.8109], ["Ca", 0.2579, 0.2923, 0.8329], ["N", 0.2608, 0.0655, 0.8377], ["O", 0.9468, 0.3266, 0.656], ["N", 0.4643, 0.4106, 0.8063], ["O", 0.5656, 0.1607, 0.7317], ["O", 0.9717, 0.462, 0.7953], ["O", 0.4813, 0.5959, 0.7541], ["O", 0.0267, 0.3985, 0.8454], ["Ca", 0.7018, 0.5784, 0.941], ["Al", 0.2804, 0.2628, 0.9424], ["Ca", 0.6574, 0.7333, 0.6121], ["Ca", 0.7569, 0.8195, 0.8808], ["Ca", 0.3142, 0.3522, 0.7686], ["Ca", 0.0005, 0.3482, 0.6119], ["O", 0.5176, 0.1128, 0.8012], ["O", 0.4004, 0.2307, 0.6474], ["Ca", 0.2572, 0.7351, 0.6073], ["Ca", 0.5209, 0.189, 0.8417], ["Al", 0.161, 0.7542, 0.7265], ["O", 0.3088, 0.9241, 0.7219], ["Al", 0.3822, 0.1106, 0.7279], ["N", 0.9872, 0.9002, 0.8882], ["N", 0.8872, 0.5835, 0.9149], ["O", 0.1664, 0.6473, 0.7533]]}, "structure_after_r2scan": {"lattice_angstrom": [[9.567, 5.524, 0.0], [-9.567, 5.524, 0.0], [0.0, 0.0, 50.449]], "sites_fractional": [["Ga", 0.9961, 0.499, 0.5584], ["Ga", 0.1698, 0.8419, 0.5571], ["Ga", 0.9959, 0.9947, 0.556], ["Ga", 0.1627, 0.3336, 0.553], ["Ga", 0.3336, 0.6657, 0.5495], ["Ga", 0.3313, 0.1689, 0.5568], ["Ga", 0.4977, 0.499, 0.5575], ["Ga", 0.661, 0.8338, 0.5511], ["Ga", 0.4998, 0.9902, 0.5601], ["Ga", 0.6504, 0.317, 0.5564], ["Ga", 0.8326, 0.6723, 0.5592], ["Ga", 0.826, 0.1633, 0.5589], ["N", 0.1644, 0.6674, 0.5444], ["N", 0.339, 0.0042, 0.5445], ["N", 0.1617, 0.1629, 0.5426], ["N", 0.333, 0.4989, 0.5422], ["N", 0.4967, 0.8315, 0.5407], ["N", 0.4945, 0.3341, 0.543], ["N", 0.6663, 0.6681, 0.5439], ["N", 0.8309, 1.0, 0.544], ["N", 0.6622, 0.1577, 0.5437], ["N", 0.8258, 0.4978, 0.5463], ["N", 0.9985, 0.8305, 0.5437], ["N", 0.9915, 0.3314, 0.5439], ["Ga", 0.1642, 0.6668, 0.5046], ["Ga", 0.3354, 0.0015, 0.5058], ["Ga", 0.1668, 0.1655, 0.5045], ["Ga", 0.3342, 0.4988, 0.5036], ["Ga", 0.5002, 0.8353, 0.5027], ["Ga", 0.499, 0.3329, 0.5049], ["Ga", 0.6671, 0.6655, 0.5048], ["Ga", 0.8347, 0.0022, 0.5047], ["Ga", 0.666, 0.1649, 0.5055], ["Ga", 0.8315, 0.4995, 0.5064], ["Ga", 0.9995, 0.8325, 0.5051], ["Ga", 0.9972, 0.3328, 0.5052], ["N", 0.0, 0.5, 0.492], ["N", 0.1667, 0.8333, 0.492], ["N", 0.0, 0.0, 0.492], ["N", 0.1667, 0.3333, 0.492], ["N", 0.3333, 0.6667, 0.492], ["N", 0.3333, 0.1667, 0.492], ["N", 0.5, 0.5, 0.492], ["N", 0.6667, 0.8333, 0.492], ["N", 0.5, 0.0, 0.492], ["N", 0.6667, 0.3333, 0.492], ["N", 0.8333, 0.6667, 0.492], ["N", 0.8333, 0.1667, 0.492], ["Ga", 0.0, 0.5, 0.4532], ["Ga", 0.1667, 0.8333, 0.4532], ["Ga", 0.0, 0.0, 0.4532], ["Ga", 0.1667, 0.3333, 0.4532], ["Ga", 0.3333, 0.6667, 0.4532], ["Ga", 0.3333, 0.1667, 0.4532], ["Ga", 0.5, 0.5, 0.4532], ["Ga", 0.6667, 0.8333, 0.4532], ["Ga", 0.5, 0.0, 0.4532], ["Ga", 0.6667, 0.3333, 0.4532], ["Ga", 0.8333, 0.6667, 0.4532], ["Ga", 0.8333, 0.1667, 0.4532], ["N", 0.1667, 0.6667, 0.4405], ["N", 0.3333, 1.0, 0.4405], ["N", 0.1667, 0.1667, 0.4405], ["N", 0.3333, 0.5, 0.4405], ["N", 0.5, 0.8333, 0.4405], ["N", 0.5, 0.3333, 0.4405], ["N", 0.6667, 0.6667, 0.4405], ["N", 0.8333, 1.0, 0.4405], ["N", 0.6667, 0.1667, 0.4405], ["N", 0.8333, 0.5, 0.4405], ["N", 0.0, 0.8333, 0.4405], ["N", 1.0, 0.3333, 0.4405], ["Ga", 0.1667, 0.6667, 0.4017], ["Ga", 0.3333, 1.0, 0.4017], ["Ga", 0.1667, 0.1667, 0.4017], ["Ga", 0.3333, 0.5, 0.4017], ["Ga", 0.5, 0.8333, 0.4017], ["Ga", 0.5, 0.3333, 0.4017], ["Ga", 0.6667, 0.6667, 0.4017], ["Ga", 0.8333, 1.0, 0.4017], ["Ga", 0.6667, 0.1667, 0.4017], ["Ga", 0.8333, 0.5, 0.4017], ["Ga", 0.0, 0.8333, 0.4017], ["Ga", 1.0, 0.3333, 0.4017], ["N", 0.0, 0.5, 0.389], ["N", 0.1667, 0.8333, 0.389], ["N", 0.0, 0.0, 0.389], ["N", 0.1667, 0.3333, 0.389], ["N", 0.3333, 0.6667, 0.389], ["N", 0.3333, 0.1667, 0.389], ["N", 0.5, 0.5, 0.389], ["N", 0.6667, 0.8333, 0.389], ["N", 0.5, 0.0, 0.389], ["N", 0.6667, 0.3333, 0.389], ["N", 0.8333, 0.6667, 0.389], ["N", 0.8333, 0.1667, 0.389], ["Ga", 0.0, 0.5, 0.3502], ["Ga", 0.1667, 0.8333, 0.3502], ["Ga", 0.0, 0.0, 0.3502], ["Ga", 0.1667, 0.3333, 0.3502], ["Ga", 0.3333, 0.6667, 0.3502], ["Ga", 0.3333, 0.1667, 0.3502], ["Ga", 0.5, 0.5, 0.3502], ["Ga", 0.6667, 0.8333, 0.3502], ["Ga", 0.5, 0.0, 0.3502], ["Ga", 0.6667, 0.3333, 0.3502], ["Ga", 0.8333, 0.6667, 0.3502], ["Ga", 0.8333, 0.1667, 0.3502], ["N", 0.1667, 0.6667, 0.3375], ["N", 0.3333, 1.0, 0.3375], ["N", 0.1667, 0.1667, 0.3375], ["N", 0.3333, 0.5, 0.3375], ["N", 0.5, 0.8333, 0.3375], ["N", 0.5, 0.3333, 0.3375], ["N", 0.6667, 0.6667, 0.3375], ["N", 0.8333, 1.0, 0.3375], ["N", 0.6667, 0.1667, 0.3375], ["N", 0.8333, 0.5, 0.3375], ["N", 0.0, 0.8333, 0.3375], ["N", 1.0, 0.3333, 0.3375], ["H", 0.3333, 1.0, 0.3173], ["H", 0.1667, 0.1667, 0.3173], ["H", 0.3333, 0.5, 0.3173], ["H", 0.5, 0.8333, 0.3173], ["H", 0.6667, 0.6667, 0.3173], ["H", 0.6667, 0.1667, 0.3173], ["H", 0.8333, 0.5, 0.3173], ["H", 0.0, 0.8333, 0.3173], ["H", 1.0, 0.3333, 0.3173], ["Ga", 0.0084, 0.5, 0.0001], ["Ga", 0.1739, 0.828, 0.9936], ["Ga", 0.9847, 0.9866, 0.9983], ["Ga", 0.1668, 0.3296, 0.9999], ["Ga", 0.3463, 0.6616, 0.0009], ["Ga", 0.3265, 0.1616, 0.9991], ["Ga", 0.4938, 0.5109, 0.9995], ["Ga", 0.6619, 0.8278, 0.003], ["Ga", 0.503, 0.0012, 0.0006], ["Ga", 0.6619, 0.337, 0.9973], ["Ga", 0.8437, 0.6702, 0.0076], ["Ga", 0.8323, 0.1689, 0.9961], ["N", 0.1769, 0.666, 0.0119], ["N", 0.3354, 0.0015, 0.0122], ["N", 0.157, 0.1571, 0.0113], ["N", 0.3274, 0.4918, 0.0152], ["N", 0.5011, 0.8325, 0.0141], ["N", 0.4941, 0.3379, 0.0106], ["N", 0.671, 0.6652, 0.013], ["N", 0.8259, 0.9979, 0.0121], ["N", 0.669, 0.1743, 0.0117], ["N", 0.8358, 0.4978, 0.0118], ["N", 0.0073, 0.8361, 0.0137], ["N", 0.0011, 0.3305, 0.0128], ["Ga", 0.1683, 0.6676, 0.0505], ["Ga", 0.3329, 0.9998, 0.0505], ["Ga", 0.1654, 0.1655, 0.0506], ["Ga", 0.3315, 0.4986, 0.0526], ["Ga", 0.4992, 0.8337, 0.0524], ["Ga", 0.4986, 0.3332, 0.0502], ["Ga", 0.6659, 0.666, 0.0526], ["Ga", 0.8337, 0.0017, 0.051], ["Ga", 0.6679, 0.1681, 0.0503], ["Ga", 0.8334, 0.4969, 0.0517], ["Ga", 0.004, 0.8365, 0.0519], ["Ga", 0.0002, 0.3324, 0.0509], ["N", 0.0, 0.5, 0.0642], ["N", 0.1667, 0.8333, 0.0642], ["N", 0.0, 0.0, 0.0642], ["N", 0.1667, 0.3333, 0.0642], ["N", 0.3333, 0.6667, 0.0642], ["N", 0.3333, 0.1667, 0.0642], ["N", 0.5, 0.5, 0.0642], ["N", 0.6667, 0.8333, 0.0642], ["N", 0.5, 0.0, 0.0642], ["N", 0.6667, 0.3333, 0.0642], ["N", 0.8333, 0.6667, 0.0642], ["N", 0.8333, 0.1667, 0.0642], ["Ga", 0.0, 0.5, 0.103], ["Ga", 0.1667, 0.8333, 0.103], ["Ga", 0.0, 0.0, 0.103], ["Ga", 0.1667, 0.3333, 0.103], ["Ga", 0.3333, 0.6667, 0.103], ["Ga", 0.3333, 0.1667, 0.103], ["Ga", 0.5, 0.5, 0.103], ["Ga", 0.6667, 0.8333, 0.103], ["Ga", 0.5, 0.0, 0.103], ["Ga", 0.6667, 0.3333, 0.103], ["Ga", 0.8333, 0.6667, 0.103], ["Ga", 0.8333, 0.1667, 0.103], ["N", 0.1667, 0.6667, 0.1157], ["N", 0.3333, 1.0, 0.1157], ["N", 0.1667, 0.1667, 0.1157], ["N", 0.3333, 0.5, 0.1157], ["N", 0.5, 0.8333, 0.1157], ["N", 0.5, 0.3333, 0.1157], ["N", 0.6667, 0.6667, 0.1157], ["N", 0.8333, 1.0, 0.1157], ["N", 0.6667, 0.1667, 0.1157], ["N", 0.8333, 0.5, 0.1157], ["N", 0.0, 0.8333, 0.1157], ["N", 1.0, 0.3333, 0.1157], ["Ga", 0.1667, 0.6667, 0.1544], ["Ga", 0.3333, 1.0, 0.1544], ["Ga", 0.1667, 0.1667, 0.1544], ["Ga", 0.3333, 0.5, 0.1544], ["Ga", 0.5, 0.8333, 0.1544], ["Ga", 0.5, 0.3333, 0.1544], ["Ga", 0.6667, 0.6667, 0.1544], ["Ga", 0.8333, 1.0, 0.1544], ["Ga", 0.6667, 0.1667, 0.1544], ["Ga", 0.8333, 0.5, 0.1544], ["Ga", 0.0, 0.8333, 0.1544], ["Ga", 1.0, 0.3333, 0.1544], ["N", 0.0, 0.5, 0.1671], ["N", 0.1667, 0.8333, 0.1671], ["N", 0.0, 0.0, 0.1671], ["N", 0.1667, 0.3333, 0.1671], ["N", 0.3333, 0.6667, 0.1671], ["N", 0.3333, 0.1667, 0.1671], ["N", 0.5, 0.5, 0.1671], ["N", 0.6667, 0.8333, 0.1671], ["N", 0.5, 0.0, 0.1671], ["N", 0.6667, 0.3333, 0.1671], ["N", 0.8333, 0.6667, 0.1671], ["N", 0.8333, 0.1667, 0.1671], ["Ga", 0.0, 0.5, 0.2059], ["Ga", 0.1667, 0.8333, 0.2059], ["Ga", 0.0, 0.0, 0.2059], ["Ga", 0.1667, 0.3333, 0.2059], ["Ga", 0.3333, 0.6667, 0.2059], ["Ga", 0.3333, 0.1667, 0.2059], ["Ga", 0.5, 0.5, 0.2059], ["Ga", 0.6667, 0.8333, 0.2059], ["Ga", 0.5, 0.0, 0.2059], ["Ga", 0.6667, 0.3333, 0.2059], ["Ga", 0.8333, 0.6667, 0.2059], ["Ga", 0.8333, 0.1667, 0.2059], ["N", 0.1667, 0.6667, 0.2186], ["N", 0.3333, 1.0, 0.2186], ["N", 0.1667, 0.1667, 0.2186], ["N", 0.3333, 0.5, 0.2186], ["N", 0.5, 0.8333, 0.2186], ["N", 0.5, 0.3333, 0.2186], ["N", 0.6667, 0.6667, 0.2186], ["N", 0.8333, 1.0, 0.2186], ["N", 0.6667, 0.1667, 0.2186], ["N", 0.8333, 0.5, 0.2186], ["N", 0.0, 0.8333, 0.2186], ["N", 1.0, 0.3333, 0.2186], ["H", 0.3333, 1.0, 0.2388], ["H", 0.1667, 0.1667, 0.2388], ["H", 0.3333, 0.5, 0.2388], ["H", 0.5, 0.8333, 0.2388], ["H", 0.6667, 0.6667, 0.2388], ["H", 0.6667, 0.1667, 0.2388], ["H", 0.8333, 0.5, 0.2388], ["H", 0.0, 0.8333, 0.2388], ["H", 1.0, 0.3333, 0.2388], ["Ca", 0.1309, 0.417, 0.882], ["Ca", 0.3682, 0.3776, 0.625], ["Ca", 0.7742, 0.4715, 0.6075], ["Ca", 0.533, 0.2732, 0.7806], ["Al", 0.2227, 0.1274, 0.674], ["Al", 0.9458, 0.2982, 0.8159], ["O", 0.5205, 0.5547, 0.6512], ["N", 0.5051, 0.9258, 0.5946], ["O", 0.6837, 0.4011, 0.7461], ["Al", 0.3453, 0.5158, 0.9462], ["Ca", 0.3062, 0.5978, 0.7259], ["O", 0.6858, 0.6632, 0.6968], ["O", 0.6603, 0.4041, 0.8473], ["O", 0.137, 0.6244, 0.701], ["O", 0.3054, 0.151, 0.9612], ["O", 0.718, 0.9143, 0.6352], ["O", 0.9568, 0.7164, 0.7296], ["Ca", 0.4475, 0.1132, 0.6175], ["O", 0.6485, 0.3644, 0.9611], ["Ca", 0.404, 0.7222, 0.8505], ["Al", 0.0283, 0.3393, 0.9514], ["Ca", 0.6531, 0.4177, 0.8897], ["Ca", 0.8055, 0.3495, 0.9339], ["Al", 0.7363, 0.2567, 0.661], ["O", 0.0409, 0.1889, 0.8711], ["O", 0.9249, 0.9182, 0.9641], ["N", 0.6202, 0.0818, 0.6474], ["Ca", 0.5422, 0.5122, 0.8373], ["Ca", 0.8347, 0.1845, 0.868], ["O", 0.7111, 0.2956, 0.6942], ["Ca", 0.2936, 0.8205, 0.6787], ["O", 0.5989, 0.7395, 0.8336], ["O", 0.1779, 0.348, 0.7355], ["N", 0.4945, 0.7894, 0.6836], ["Al", 0.9567, 0.7318, 0.8942], ["N", 0.5061, 0.9633, 0.86], ["Ca", 0.4843, 0.8284, 0.9363], ["O", 0.3482, 0.4727, 0.8652], ["O", 0.1303, 0.2211, 0.6851], ["Ca", 0.9697, 0.539, 0.6699], ["Al", 0.5279, 0.6383, 0.6817], ["O", 0.1286, 0.2138, 0.6321], ["Ca", 0.6085, 0.943, 0.7249], ["Ca", 0.2817, 0.9603, 0.7983], ["Al", 0.6393, 0.94, 0.6657], ["O", 0.6001, 0.6001, 0.8949], ["O", 0.8143, 0.1478, 0.5958], ["Al", 0.665, 0.022, 0.6151], ["O", 0.6765, 0.962, 0.9062], ["O", 0.3063, 0.1792, 0.5931], ["N", 0.4794, 0.633, 0.9705], ["O", 0.3981, 0.3992, 0.9257], ["O", 0.8118, 0.137, 0.8257], ["O", 0.0069, 0.5092, 0.5949], ["O", 0.5146, 0.9868, 0.9655], ["Ca", 0.9458, 0.072, 0.6541], ["Ca", 0.8898, 0.5788, 0.7674], ["O", 0.0022, 0.7119, 0.8043], ["Ca", 0.4764, 0.6496, 0.7914], ["O", 0.7404, 0.4108, 0.6485], ["O", 0.7852, 0.0095, 0.6896], ["O", 0.0237, 0.703, 0.8633], ["O", 0.1639, 0.3286, 0.5887], ["Al", 0.6865, 0.2612, 0.7284], ["Al", 0.2628, 0.3087, 0.7095], ["O", 0.1185, 0.8106, 0.9121], ["N", 0.3262, 0.5991, 0.9157], ["O", 0.1319, 0.1234, 0.9191], ["Al", 0.5635, 0.0246, 0.8934], ["Ca", 0.0052, 0.3563, 0.7603], ["N", 0.3262, 0.1823, 0.7068], ["Ca", 0.4878, 0.1349, 0.9421], ["O", 0.5031, 0.5229, 0.5927], ["Al", 0.4195, 0.5219, 0.8978], ["O", 0.4149, 0.9593, 0.9136], ["Ca", 0.0004, 0.8531, 0.8372], ["N", 0.2438, 0.0997, 0.8642], ["Al", 0.0835, 0.0675, 0.8849], ["Al", 0.144, 0.167, 0.6003], ["Ca", 0.9031, 0.8351, 0.701], ["Ca", 0.0355, 0.8442, 0.6214], ["Ca", 0.2614, 0.9025, 0.8779], ["O", 0.6112, 0.2783, 0.5913], ["Ca", 0.1135, 0.9338, 0.9441], ["Ca", 0.8877, 0.5199, 0.8366], ["O", 0.3566, 0.7526, 0.8093], ["O", 0.6527, 0.2119, 0.8998], ["Ca", 0.1384, 0.6142, 0.8001], ["O", 0.129, 0.7172, 0.6452], ["N", 0.1967, 0.3534, 0.9613], ["O", 0.0069, 0.3691, 0.9175], ["O", 0.3104, 0.1051, 0.7635], ["Ca", 0.1017, 0.619, 0.9276], ["O", 0.0682, 0.9599, 0.6661], ["O", 0.83, 0.6905, 0.5961], ["Ca", 0.5488, 0.3684, 0.6773], ["O", 0.1866, 0.857, 0.5927], ["Ca", 0.9454, 0.2384, 0.7011], ["O", 0.0224, 0.4893, 0.9639], ["O", 0.0852, 0.2966, 0.7986], ["O", 0.0065, 0.003, 0.5925], ["O", 0.8173, 0.2186, 0.7369], ["Ca", 0.5906, 0.5534, 0.7349], ["Ca", 0.8745, 0.0325, 0.932], ["N", 0.8632, 0.1878, 0.96], ["O", 0.4072, 0.4834, 0.7026], ["Ca", 0.5957, 0.9735, 0.8176], ["Ca", 0.2108, 0.2604, 0.837], ["N", 0.2289, 0.0421, 0.837], ["O", 0.9193, 0.3073, 0.6595], ["N", 0.436, 0.4165, 0.797], ["O", 0.528, 0.1009, 0.733], ["O", 0.9126, 0.4127, 0.7955], ["O", 0.513, 0.6972, 0.7485], ["O", 0.0008, 0.4005, 0.8458], ["Ca", 0.6846, 0.5814, 0.9402], ["Al", 0.2528, 0.248, 0.9411], ["Ca", 0.6447, 0.6991, 0.6174], ["Ca", 0.7045, 0.8183, 0.8763], ["Ca", 0.2391, 0.2621, 0.7735], ["Ca", 0.0006, 0.3264, 0.6163], ["O", 0.5033, 0.0995, 0.8052], ["O", 0.368, 0.2019, 0.6512], ["Ca", 0.2328, 0.7087, 0.6092], ["Ca", 0.482, 0.162, 0.8452], ["Al", 0.1153, 0.7165, 0.728], ["O", 0.261, 0.8853, 0.7222], ["Al", 0.3504, 0.0691, 0.731], ["N", 0.9324, 0.8856, 0.8847], ["N", 0.8466, 0.5702, 0.9144], ["O", 0.1168, 0.6087, 0.7549]]}, "definitions": "The barrier for holes is the channel's valence edge less the insulator's, and that for electrons is the insulator's conduction edge less the channel's. By our own rule, the glass's valence edge passes over one filled level for every 20 anions, which in oxides usually puts it 0.2 to 0.7 eV under the highest, and with nitrogen can put it further. Its conduction edge passes over up to as many empty levels that are spread over fewer than ten atoms.", "run_times": ["r²SCAN and HSE06 on the channel's crystal (4 atoms): 11 s on 16 vCPUs (Intel Xeon).", "melt, quench and vibrations of the glass with PET-MAD, 6 runs (117 atoms): 1,423 to 1,613 s each on 4 vCPUs (AMD EPYC).", "r²SCAN relaxation of the glass in the DFT code, 6 runs (117 atoms): 205 to 832 s each on 16 vCPUs (AMD EPYC, Intel Xeon).", "levels of the glass in the DFT code, once with HSE06 and twice with dielectric-dependent PBE0, 6 runs (117 atoms): 397 to 1,168 s each on 16 vCPUs (Intel Xeon).", "melt and quench of the insulator on the channel with PET-MAD, 10 runs (299 atoms): 683 to 2,043 s each on 16 vCPUs (AMD EPYC).", "r²SCAN relaxation of the stack in the DFT code, 10 runs (389 atoms): 645 to 1,623 s each on 16 vCPUs (AMD EPYC, Intel Xeon)."]}